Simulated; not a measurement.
{"formula": "Y3Ir", "space_group": "Pnma", "property": "surface energy and work function", "of": {"face": "(0 0 1)", "termination": "2 Y, with Y at 0.30 Å beneath it as cut"}, "method": {"name": "r²SCAN on a slab", "program": "dft", "known_error": "In our r²SCAN tests, work functions were 0.2 eV too low on average and up to 0.7 (37 faces of 16 crystals), and five elements' mean surface energies within 21% of measurement; compounds' are untested."}, "notes": ["The surface stress is rough: in our test on one face of a metal, it went from 0.8 to 1.9 N/m with the mesh and the thickness.", "The cut breaks 17.8 Y–Y (3.52 to 3.62 Å) and 8.9 Y–Ir (2.86 to 2.94 Å) bonds per nm², for the two new faces together.", "The slab is bare and stoichiometric. A learned potential (PET-OMat) chose its cut and starting positions, from which r²SCAN relaxed it. A reconstruction may have been missed, and no other thickness was tried.", "The values leave out spin–orbit coupling."], "caution": "The crystal's structure or ground state is in some doubt; see the notes after the results.", "structure": {"cell": {"a": 7.242, "b": 9.297, "c": 6.456}, "sites": [["Y", "4c", 0.0388, 0.25, 0.1312], ["Y", "8d", 0.173, 0.0644, 0.6775], ["Ir", "4c", 0.3848, 0.25, 0.9607]], "relaxed_in": "r²SCAN", "starting_structure": "a calculated one from the Materials Project", "slab": {"atoms": 32, "thickness_A": 12.9, "surface_cell": {"a": 7.24, "b": 9.3, "gamma": 90.0}}}, "values": {"surface_energy_J_per_m2": 1.29, "work_function_eV": 2.73, "tensile_surface_stress_averaged_over_directions_N_per_m": 1.7, "outer_atoms_move_out_from_slab_middle_A": {"Y": -0.06}}, "ground_state": {"method": "r²SCAN", "program": "dft", "energy_above_hull_meV_per_atom": 2, "magnetic_order": "none"}, "notes_on_the_results": {"notes": ["Another cut of this face gives 1.28 J/m².", "The remaining notes are on the crystal's structure and ground state.", "Spin–orbit coupling takes the ground state's density of states at the Fermi level from 0.98 to 0.78 per eV per atom. So large a change may come from a sharp peak, and is then unreliable."]}, "run_times": {"this_property": ["The learned potential PET-OMat, first guess at the structure, which DFT may not use (16 atoms): 10 s on 4 vCPUs (AMD EPYC).", "The learned potential PET-OMat, screening and relaxations of candidate slabs, 3 runs (at most 112 atoms): from 55 s (1 face) to 3.8 min (14 faces) on 16 vCPUs (AMD EPYC), summing to 5.8 min.", "r²SCAN relaxation in a fixed cell, 4 runs (32 atoms, cell with vacuum): from 59 s (30 k-points, 5 steps) to 93 s (20 k-points, 5 steps) on 16 vCPUs, summing to 5.3 min.", "r²SCAN single point, 7 runs: from 22 s (16 atoms, 504 k-points) to 1.7 min (32 atoms, 54 k-points, cell with vacuum) on 16 vCPUs (AMD EPYC), summing to 6.4 min.", "Together these used 4.7 vCPU-hours.", "These runs were for 4 cuts of its faces together."]}}